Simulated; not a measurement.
{"material": "Al0.75Sc0.25N with La on 16.7% of the cation sites, as a (0001) film at 0% biaxial strain", "wanted": "its permittivity, stiffness and piezoelectric constants", "series": ["Wurtzites with 8 La on cation sites, in a cell of 48 formula units, as a film at 0% strain: the host changes", "Al0.75Sc0.25N with 8 X on cation sites, in a cell of 48 formula units, as a film at 0% strain: the element X changes", "Al0.75Sc0.25N with n La on cation sites, in a cell of 48 formula units, as a film at 0% strain: the number n changes", "Al0.75Sc0.25N with 8 La on cation sites, in a cell of 48 formula units, as a film: the strain changes"], "method": "Plane-wave PAW DFT in our DFT code, at 0 K, in a neutral periodic cell of 48 formula units, Al28Sc12La8N48, with a smooth cutoff centred at 570 eV (510 in HSE06). Structures were searched with the learned potential PET-MAD, and relaxed on the forces of r²SCAN+rVV10. The cations are in one fixed quasi-random arrangement. The film is a bulk cell with no surfaces, whose plane is held at this strain from the same composition's stress-free wurtzite phase (positive is tensile). Its height is free. Values in r²SCAN, PBEsol and LDA are each relaxed again in that functional, on its own lattice. Gaps are between the last filled and the first empty level on four k-points that include Γ, after a search for lower electronic states, and HSE06's are on the r²SCAN+rVV10 structures. Optical permittivities and Born charges are by perturbation theory, on k-points that our DFT code refines. The ions' harmonic response, the stiffness and the Berry phases are by finite differences on the k-point (¼, ¼, ¼).", "definitions": "Permittivities are relative and at fixed strain, stiffnesses are at fixed field, and piezoelectric constants are the proper ones. All are those of one domain, with no part from moving walls, hopping defects or a change of phase. Axis 3 is c, from a cation to the anion that it bonds along c, and the tensors are averaged about it. d33f = e33/C33 and e31f = e31 − e33·C13/C33 are a clamped film's, kt² = e33²/(e33² + ε₀·ε33·C33), and the sound speed is the longitudinal one at open circuit. Stiffnesses are the slopes of the stress in the strained state, and C13 is that of σ3. The effective polar frequency is that at which one vibration with all the Born charges' strength would give the ions' part of the permittivity. The shifts are means along axis 3, for a field or a strain along it, and linearity is tested only there. Coordinations are Hoppe's effective ones.", "known_errors": ["Mean errors of r²SCAN+rVV10 against measurements at room temperature, with marks that were set beforehand: undoped wurtzites' stiffness, 5% on 15 values (mark 10%); undoped wurtzites' piezoelectric constants, 17% on 6 values (mark 20%); undoped wurtzites' static permittivity, 8% on 5 values (mark 15%); AlScN's stiffness, 5% on 14 values (mark 10%) and 8% on 6 changes with doping (mark 50%); AlScN's piezoelectric constants e, 10% on 11 values (mark 20%) and 22% on 2 changes with doping (mark 50%); AlScN's piezoelectric constants d, 13% on 7 values (mark 30%); d33 in wurtzite alloys other than AlScN, 57% on 4 values (mark 30%), which misses; their gain in d33, 37% on 6 changes with doping (mark 50%); AlN alloys' coupling, 36% on 7 values (mark 30%) and 65% on 2 changes with doping (mark 50%), which misses; AlN alloys' sound speed, 6% on 5 values (mark 7%) and 20% on 3 changes with doping (mark 50%); AlN alloys' static permittivity, 19% on 8 values (mark 20%); wurtzites' optical permittivity, 12% on 11 values (mark 10%) and 37% on 5 changes with doping (mark 50%), which misses.", "For AlN and its alloys alone, the sizes were off by these amounts: static permittivity −35 to +15% (9 values); constants e −13 to +24% (14 values); constants d −22 to +28% (9 values); coupling −4 to +94% (7 values); stiffness −16 to +14% (19 values); optical permittivity −6 to −3% (3 values).", "Most alloys' measured values are films' or resonators', and laboratories differ by up to about half, so that error may not all be the method's. Strained films, GaN's piezoelectric constants and hosts other than AlN, GaN and ZnO weren't checked against measurements.", "Against denser k-meshes, in three alloys, the semilocal permittivities, stiffnesses and e33 moved by 0.2% at most, and the shears' e by under 2%.", "In 8 polar cells VASP, along our DFT code's patterns of shifts, differed on average by 12.6% in the ions' part of ε33, 1.2% in e33 and 0.3% in C33.", "In 12 nitride alloys, the standard deviation between two or three quasi-random arrangements was 0 to 8% in e33, 1 to 12% in d33f and 0 to 5% in ε33."], "phases": {"wurtzite": {"static_permittivity_33": {"r²SCAN+rVV10": 16.04, "r²SCAN": 16.21, "PBEsol": 17.01, "LDA": 16.69}, "static_permittivity_11": {"r²SCAN+rVV10": 12.76, "r²SCAN": 12.77, "PBEsol": 13.44, "LDA": 13.31}, "optical_permittivity_33": {"r²SCAN+rVV10": 5.79, "r²SCAN": 5.76, "PBEsol": 6.39, "LDA": 6.36}, "optical_permittivity_11": {"r²SCAN+rVV10": 5.69, "r²SCAN": 5.65, "PBEsol": 6.25, "LDA": 6.24}, "e33_C_per_m2": {"r²SCAN+rVV10": 1.99, "r²SCAN": 1.93, "PBEsol": 2.16, "LDA": 2.27}, "e31_C_per_m2": {"r²SCAN+rVV10": -0.68, "r²SCAN": -0.63, "PBEsol": -0.71, "LDA": -0.76}, "e15_C_per_m2": {"r²SCAN+rVV10": -0.56, "r²SCAN": -0.53, "PBEsol": -0.57, "LDA": -0.61}, "d33f_pm_per_V": {"r²SCAN+rVV10": 9.24, "r²SCAN": 9.01, "PBEsol": 11.07, "LDA": 11.25}, "e31f_C_per_m2": {"r²SCAN+rVV10": -1.74, "r²SCAN": -1.64, "PBEsol": -1.97, "LDA": -2.12}, "thickness_coupling_kt2_percent": {"r²SCAN+rVV10": 11.5, "r²SCAN": 10.8, "PBEsol": 13.7, "LDA": 14.7}, "C33_GPa": {"r²SCAN+rVV10": 215, "r²SCAN": 215, "PBEsol": 195, "LDA": 202}, "C11_GPa": {"r²SCAN+rVV10": 219, "r²SCAN": 220, "PBEsol": 210, "LDA": 218}, "C12_GPa": {"r²SCAN+rVV10": 130, "r²SCAN": 126, "PBEsol": 127, "LDA": 135}, "C13_GPa": {"r²SCAN+rVV10": 115, "r²SCAN": 112, "PBEsol": 114, "LDA": 121}, "C44_GPa": {"r²SCAN+rVV10": 65, "r²SCAN": 66, "PBEsol": 61, "LDA": 62}, "sound_speed_along_c_km_per_s": {"r²SCAN+rVV10": 7.63, "r²SCAN": 7.61, "PBEsol": 7.34, "LDA": 7.42}, "gap_eV": {"r²SCAN+rVV10": 2.5, "r²SCAN": 2.54, "PBEsol": 2.08, "LDA": 2.11, "HSE06": 3.28}, "lattice_constants_A": {"r²SCAN+rVV10": [3.364, 5.207], "r²SCAN": [3.37, 5.22], "PBEsol": [3.367, 5.181], "LDA": [3.34, 5.134]}, "what_explains_them_in_r²SCAN+rVV10": {"c_over_a": 1.548, "mean_u": 0.3928, "least_and_most_buckling_of_a_column_A": [0.22, 0.75], "volume_per_cation_site_A3": 25.51, "density_g_per_cm3": 4.174, "by_element": {"Al": {"coordination": 3.9, "bond_A": 1.923, "bader_charge_e": 2.48, "born_charge_11_33_e": [2.66, 2.74], "shift_against_N_pm_per_MV_per_cm": 0.36, "shift_against_N_pm_per_percent_of_strain": 0.89}, "La": {"coordination": 4.1, "bond_A": 2.344, "bader_charge_e": 1.8, "born_charge_11_33_e": [3.88, 3.88], "shift_against_N_pm_per_MV_per_cm": 0.53, "shift_against_N_pm_per_percent_of_strain": 1.68}, "Sc": {"coordination": 4.0, "bond_A": 2.107, "bader_charge_e": 1.88, "born_charge_11_33_e": [3.1, 3.33], "shift_against_N_pm_per_MV_per_cm": 0.58, "shift_against_N_pm_per_percent_of_strain": 2.1}, "N": {"coordination": 3.4, "bond_A": 1.971, "bader_charge_e": -2.22, "born_charge_11_33_e": [-2.98, -3.08]}}, "mean_stress_in_the_plane_GPa": 0.0, "effective_polar_frequency_11_33_per_cm": [486, 418], "ions'_part_of_the_permittivity_33": {"linear": 10.24, "between fields of ±1 MV/cm": 10.2}, "with_the_ions_clamped": {"e33_C_per_m2": -0.65, "C33_GPa": 332}, "ions'_part_of_e33_C_per_m2": {"linear": 2.64, "between strains of ±0.5%": 2.64}}}}, "changes": {"from": "Al0.75Sc0.25N with La on 16.7% of the cation sites, stress-free", "the wurtzite phase's static permittivity along c": {"r²SCAN+rVV10": 0.0, "r²SCAN": 0.0, "PBEsol": 0.0, "LDA": 0.0, "methods_agree_on_the_sign": "too close to tell"}, "the wurtzite phase's e33, in C/m²": {"r²SCAN+rVV10": 0.0, "r²SCAN": 0.0, "PBEsol": 0.0, "LDA": 0.01, "methods_agree_on_the_sign": "too close to tell"}, "the wurtzite phase's d33 with its plane clamped, in pm/V": {"r²SCAN+rVV10": -0.01, "r²SCAN": 0.0, "PBEsol": 0.0, "LDA": 0.05, "methods_agree_on_the_sign": "too close to tell"}, "the wurtzite phase's thickness coupling kt², in %": {"r²SCAN+rVV10": 0.0, "r²SCAN": 0.0, "PBEsol": 0.0, "LDA": 0.1, "methods_agree_on_the_sign": "too close to tell"}, "the wurtzite phase's C33, in GPa": {"r²SCAN+rVV10": 0, "r²SCAN": 0, "PBEsol": 0, "LDA": 0, "methods_agree_on_the_sign": "too close to tell"}}, "r²SCAN+rVV10_structure_of_the_wurtzite_phase": {"cell_A": [[10.091, 0.0, 0.0], [0.0, 11.652, 0.0], [0.0, 0.0, 10.415]], "fractional_positions": {"Al": "0.0039 0.0020 0.0053; 0.1630 0.2410 0.0214; 0.9944 0.1552 0.2484; 0.1691 0.4132 0.2296; 0.9957 0.0016 0.4979; 0.9974 0.1474 0.7534; 0.0029 0.4885 0.0209; 0.1649 0.9287 0.2546; 0.0101 0.5130 0.5048; 0.1588 0.7612 0.5157; 0.0000 0.6766 0.7606; 0.1583 0.9218 0.7492; 0.3483 0.1638 0.2527; 0.5009 0.4050 0.2641; 0.5162 0.2484 0.4921; 0.3374 0.4969 0.0217; 0.4942 0.7566 0.0120; 0.5018 0.9249 0.2491; 0.4843 0.7524 0.4921; 0.4894 0.9178 0.7602; 0.8491 0.2388 0.0057; 0.6692 0.1705 0.2412; 0.8359 0.2416 0.4949; 0.6740 0.1565 0.7598; 0.8339 0.7612 0.0141; 0.8334 0.9332 0.2432; 0.6553 0.4925 0.4887; 0.8465 0.9204 0.7737", "La": "0.1702 0.2532 0.4780; 0.1759 0.4194 0.7772; 0.0143 0.6734 0.2457; 0.6647 0.0183 0.5088; 0.8423 0.3986 0.7310; 0.6682 0.4859 0.0006; 0.8176 0.7539 0.5020; 0.6569 0.6749 0.7621", "Sc": "0.1685 0.7555 0.9790; 0.3204 0.9945 0.0089; 0.4918 0.2491 0.9944; 0.3352 0.9869 0.4866; 0.3302 0.1555 0.7492; 0.4927 0.4055 0.7171; 0.3349 0.6846 0.2426; 0.3344 0.5169 0.4698; 0.3339 0.6752 0.7373; 0.6673 0.9986 0.9832; 0.8374 0.3969 0.2640; 0.6546 0.6725 0.2353", "N": "0.0061 0.0019 0.1884; 0.1696 0.2388 0.2109; 0.9774 0.1538 0.4291; 0.1555 0.4445 0.4197; 0.9975 0.9946 0.6891; 0.1497 0.2291 0.7042; 0.0035 0.1599 0.9459; 0.1728 0.4118 0.0076; 0.0009 0.4804 0.1973; 0.1887 0.7871 0.1703; 0.0159 0.6698 0.4675; 0.1469 0.9159 0.4407; 0.0091 0.5305 0.6866; 0.1554 0.7624 0.7086; 0.9873 0.6539 0.9589; 0.1500 0.9275 0.9296; 0.3332 0.0054 0.2141; 0.5015 0.2509 0.1949; 0.3751 0.1567 0.4350; 0.5015 0.4032 0.4479; 0.3281 0.9871 0.6968; 0.5203 0.2249 0.6795; 0.3166 0.1658 0.9529; 0.4604 0.4120 0.9220; 0.3456 0.4936 0.2084; 0.4948 0.7734 0.1886; 0.3155 0.6961 0.4478; 0.5008 0.8996 0.4260; 0.3410 0.5127 0.6662; 0.4872 0.7777 0.6724; 0.3492 0.6553 0.9536; 0.4849 0.9041 0.9405; 0.6613 0.0095 0.1991; 0.8384 0.2275 0.1853; 0.6767 0.2022 0.4182; 0.8459 0.4154 0.4700; 0.6670 0.9903 0.7505; 0.8324 0.2006 0.6737; 0.6820 0.1819 0.9389; 0.8705 0.3942 0.9605; 0.6605 0.4835 0.2207; 0.8213 0.7759 0.1985; 0.6193 0.6475 0.4396; 0.8492 0.9331 0.4224; 0.6552 0.4932 0.6724; 0.8535 0.7678 0.7279; 0.6656 0.6894 0.9930; 0.8516 0.9174 0.9565"}}, "run_times": ["one phase's search with PET-MAD, and its r²SCAN+rVV10 relaxations in our DFT code, 2 runs (96 atoms): 244 to 362 s each on 4 vCPUs (AMD EPYC).", "one phase's r²SCAN+rVV10 relaxations in our DFT code as a clamped film, with starts and steps from PET-MAD (96 atoms): 162 s on 8 vCPUs (AMD EPYC).", "r²SCAN+rVV10 relaxations and responses to fields and strains, for 1 phase, in our DFT code (96 atoms): 1,276 s on 16 vCPUs (AMD EPYC).", "the phases relaxed again in r²SCAN, in our DFT code, with steps from PET-MAD (96 atoms): 512 s on 8 vCPUs (Intel Xeon).", "r²SCAN relaxations and responses to fields and strains, for 1 phase, in our DFT code (96 atoms): 761 s on 16 vCPUs (AMD EPYC).", "the phases relaxed again in PBEsol, in our DFT code, with steps from PET-MAD (96 atoms): 187 s on 8 vCPUs (Intel Xeon).", "PBEsol relaxations and responses to fields and strains, for 1 phase, in our DFT code (96 atoms): 590 s on 16 vCPUs (AMD EPYC).", "the phases relaxed again in LDA, in our DFT code, with steps from PET-MAD (96 atoms): 473 s on 8 vCPUs (Intel Xeon).", "LDA relaxations and responses to fields and strains, for 1 phase, in our DFT code (96 atoms): 1,208 s on 16 vCPUs (AMD EPYC).", "HSE06 single points in our DFT code, with a search for lower electronic states (96 atoms): 756 s on 16 vCPUs (Intel Xeon)."]}